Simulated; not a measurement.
{"formula": "K2TiSb2Se6", "space_group": "C2/m", "property": "Mössbauer parameters", "of": {"nucleus": "121Sb"}, "method": {"name": "r²SCAN+rVV10", "program": "dft", "known_error": "In our tests its isomer shifts missed 16 measured ones by 0.5 mm/s on average, and its quadrupole couplings missed 83 measured ones of various elements, three of them Sb's, by 10% in the median."}, "notes": ["The parameters are for atoms at rest. Velocities are for the γ ray of 37.13 keV. The coupling is eQVzz, for the ground level's tabulated quadrupole moment Q of −543 mb (Stone, IAEA, INDC(NDS)-0833, 2021).", "The isomer shift is against InSb, from the density at the nucleus by a straight line that is fitted to the measured shifts of 16 sites. In our tests that line put InSb itself at +0.47 mm/s, and not at zero. How well it ranks similar crystals hasn't been tested.", "Spin–orbit coupling is left out, which can move the gradients at and beside Sb. In our tests it moved some heavy elements' by next to nothing, and Bi's in Bi₂Se₃ by over half.", "The remaining notes are on the crystal's structure and ground state.", "Without spin–orbit coupling, a narrow gap in r²SCAN+rVV10 of a compound of Sb, Te, Hg or Tl can be too wide as well as too narrow."], "values": {"sites": {"Sb": {"isomer_shift_mm_per_s": -7.25, "quadrupole_coupling_mm_per_s": -0.84, "Vzz_1e21_V_per_m2": 1.92, "asymmetry": 0.16, "Vzz_axis": "towards a neighbouring Se"}}}, "structure": {"cell": {"a": 6.958, "b": 11.932, "c": 8.023, "beta": 108.03}, "sites": [["K", "4g", 0, 0.1742, 0], ["Ti", "2c", 0, 0, 0.5], ["Sb", "4h", 0, 0.3311, 0.5], ["Se", "4i", 0.2349, 0, 0.3053], ["Se", "8j", 0.2256, 0.1526, 0.6979]], "relaxed_in": "r²SCAN+rVV10", "starting_structure": "a calculated one from the Alexandria database"}, "ground_state": {"method": "r²SCAN+rVV10", "program": "dft", "energy_above_hull_meV_per_atom": 15, "magnetic_order": "none"}, "notes_on_the_results": {"notes": ["By Löwdin's projections, Sb's valence shell holds 1.90 s and 2.40 p electrons, of which the p orbital along the axis of Vzz holds 0.79 electrons, and the two across it 0.81 each on average. These counts move charge from anions to cations, so they compare only between sites with like neighbours, and to about 0.03 electron. In our tests an imbalance of under 0.2 electron followed the gradient poorly. In a few test crystals an s electron was worth about −19 mm/s of shift, and a p electron +1."]}, "run_times": {"this_property": ["r²SCAN+rVV10 single point with electric field gradients (11 atoms, 135 k-points): 14 s on 16 vCPUs (Intel Xeon).", "r²SCAN+rVV10 single point (11 atoms, 135 k-points): 26 s on 16 vCPUs (Intel Xeon).", "Together these used 11 vCPU-minutes."]}}